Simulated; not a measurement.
{"material": "amorphous Ga₆₄In₃₆ oxide", "nominal_atomic_percent": {"Ga": 25.6, "In": 14.4, "O": 60.0}, "how_its_cells_were_made": "The learned potential PET-MAD-S 1.6 cooled 6 melts of about 100 atoms (starting temperature 3100 to 3500 K) at 67 to 77 K/ps, with its pressure corrected to DFT's, to 45% of their starting temperature, and then to 300 K in a few ps. VASP, in r²SCAN+rVV10 without spin, then relaxed each glass's atoms and volume at 0 K. Springs kept the hot anions from pairing. So fast a quench leaves more disorder than a real glass has, and the composition may really crystallise or unmix.", "cell": "Number 2 of 6. One cell's values scatter about the glass's.", "atoms_in_the_cell": {"Ga": 25, "In": 15, "O": 60}, "structure": {"method": "A learned potential's quench, last relaxed in r²SCAN+rVV10 by our DFT code.", "cubic_cell_side_angstrom": 10.737, "positions_angstrom": {"Ga": [[3.79, 7.24, 9.55], [7.44, 8.53, 1.88], [8.33, 6.77, 10.11], [10.25, 7.97, 3.9], [4.81, 3.11, 0.21], [6.18, 2.47, 2.91], [10.35, 10.34, 1.71], [6.99, 9.11, 9.13], [4.76, 9.52, 0.56], [8.65, 1.05, 8.48], [1.29, 10.37, 6.1], [7.69, 3.77, 9.72], [2.68, 6.73, 4.4], [4.02, 10.5, 7.85], [4.63, 9.53, 3.6], [6.5, 0.22, 6.4], [2.63, 2.44, 9.45], [3.19, 1.21, 1.92], [5.03, 4.46, 4.88], [10.68, 5.71, 1.51], [5.43, 2.75, 7.73], [0.73, 6.99, 9.44], [6.2, 5.52, 1.45], [10.45, 3.67, 8.05], [7.36, 8.37, 5.12]], "In": [[10.52, 2.55, 0.21], [6.99, 5.9, 7.23], [9.68, 8.97, 7.25], [8.18, 5.45, 3.75], [1.54, 10.22, 9.66], [4.46, 8.09, 6.72], [10.61, 5.94, 6.14], [8.45, 0.24, 4.06], [3.43, 1.6, 5.07], [7.26, 0.76, 0.6], [2.76, 4.39, 2.07], [8.25, 3.18, 6.06], [0.36, 2.56, 3.85], [3.07, 5.16, 7.57], [2.23, 8.24, 1.61]], "O": [[7.88, 7.43, 8.39], [9.6, 2.13, 7.32], [0.19, 3.87, 1.76], [6.82, 3.98, 8.05], [3.69, 5.25, 3.86], [5.78, 9.51, 2.12], [4.97, 2.75, 4.23], [5.75, 9.58, 7.66], [5.92, 10.35, 10.17], [8.1, 9.83, 6.08], [4.58, 4.78, 0.99], [7.26, 5.36, 10.64], [8.63, 9.93, 1.22], [6.84, 4.71, 5.31], [10.09, 6.43, 10.58], [7.31, 1.52, 5.22], [3.05, 0.75, 9.04], [0.6, 0.6, 0.52], [8.59, 9.98, 8.78], [9.61, 3.86, 4.52], [3.1, 10.28, 0.94], [3.4, 8.86, 8.7], [2.34, 6.06, 9.35], [9.09, 4.87, 7.1], [3.37, 8.15, 3.44], [6.81, 6.85, 2.55], [3.01, 6.76, 6.19], [6.52, 2.65, 10.53], [3.12, 9.94, 6.24], [7.22, 8.08, 0.03], [1.18, 8.42, 10.5], [0.92, 2.74, 9.19], [10.21, 0.83, 3.15], [0.04, 7.28, 7.79], [9.49, 4.02, 9.66], [2.85, 2.67, 0.56], [2.34, 2.59, 3.12], [4.87, 6.47, 8.24], [8.92, 7.05, 5.21], [5.82, 9.69, 4.97], [6.91, 1.39, 7.88], [1.4, 1.4, 5.46], [6.87, 4.17, 2.59], [8.82, 1.58, 10.22], [0.54, 10.3, 7.82], [4.14, 7.77, 0.52], [4.71, 1.24, 6.77], [4.21, 3.31, 9.08], [8.3, 8.92, 3.57], [9.54, 6.56, 2.62], [0.85, 6.62, 4.42], [0.0, 9.23, 5.35], [4.36, 3.92, 6.53], [0.43, 8.89, 2.51], [6.14, 7.2, 5.83], [3.56, 0.26, 3.5], [7.51, 1.34, 2.54], [1.73, 6.15, 1.69], [1.1, 4.5, 7.08], [4.97, 1.81, 1.6]]}}, "density": {"method": "The volume that VASP's r²SCAN+rVV10 gave after the learned potential's quench.", "known_error": "It was 4% from the measured density (root mean square) in 45 oxide glasses and dense films.", "g_per_cm3": 5.94}, "thermal_conductivity": {"method": "Calculated by the harmonic theory of Allen and Feldman, in r²SCAN+rVV10 without spin, by our plane-wave PAW DFT code. That relaxed the cell's atoms again at its volume, to 0.003 eV/Å, and found its force constants by perturbation theory, at 500 eV and Γ. They were interpolated to 4×4×4 wavevectors, with the long-ranged forces of the Born charges. A mode's diffusivity sums its couplings to the others by the heat flux, and we gave that sum's delta function a Gaussian's standard deviation of 1 meV, which is four spacings of the lower half of the modes. The modes have Bose–Einstein statistics, and the structure is frozen at every temperature. Anharmonicity, the long free paths of sound waves, any electrons' heat and a film's interfaces are left out.", "known_error": "It usually reads low, and it failed its check on films. For about 55 bulk oxide glasses at room temperature, it gave a median 0.8 of the measured value, and 0.65 to 1.1 for eight in ten. About a quarter of those were measured as diffusivities, which we multiplied by our own heat capacities. For 19 oxide and nitride films the median was 0.8 too, but that range was 0.5 to 1.6, and it predicted the changes between one laboratory's films no better than assuming none. In–Zn and In–Ga–Zn oxides read 0.45 to 0.75, and no oxide of Hf or Zr could be checked. Other temperatures are nearly unchecked, and the cold values can be much lower still, as Si₃N₄'s was at 100 K.", "cautions": ["Some of these results are doubtful; see the notes after them."], "at_300_k_w_per_m_k": 0.789, "along_x_y_and_z_at_300_k_w_per_m_k": [0.755, 0.83, 0.782], "by_temperature_w_per_m_k": {"100 K": 0.447, "150 K": 0.586, "200 K": 0.679, "250 K": 0.744, "300 K": 0.789, "400 K": 0.845, "500 K": 0.876, "600 K": 0.894}, "notes_on_the_results": {"cautions": ["In this cell, the Bragg reflections are near or over our limit for a glass, so there may be some crystalline order."]}}, "dielectric_response": {"method": "Perturbation theory in r²SCAN+rVV10 by our DFT code, on a shifted 2×2×2 mesh, with the ions' part from the harmonic modes at Γ. One soft mode can dominate that part in a cell.", "known_error": "These weren't themselves checked against measurements. In 356 oxide cells both constants were a median 2% above those of a method in VASP, whose static constant erred by about 25% against measured oxides. That one was 1.6 to 1.8 times too high for five of nine films with much La or Zr, and only 0.4 to 0.6 of the four highest measured constants, those of Nb₂O₅, SrTa₂O₆, LaLuO₃ and a bismuth borate.", "electronic_dielectric_constant": 3.94, "static_dielectric_constant": 14.1, "mean_born_charges_e": {"Ga": 2.95, "In": 3.27, "O": -2.04}}, "run_times": ["r²SCAN+rVV10 relaxation, perturbation theory with a field and Allen–Feldman sums in our DFT code (100 atoms): 592 s on 16 vCPUs (AMD EPYC)."]}